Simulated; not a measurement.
{"series": "β-Hydride elimination from NEt2 in M(NEt2)5, in the gas", "what_changes": "the central atom, M", "about": "These values are gathered from the members' own records, and the series may have further members that aren't given here. A pair of members is compared in the methods that have both. The methods disagree on it if two put it in opposite orders, each by more than any stated margin, and it's otherwise too close to tell if one is within that margin. Signs are counted likewise. A percentage is null where the mean size is within the margin. Agreement between methods doesn't show that they're right.", "quantities": [{"quantity": "the reaction's enthalpy at 298 K, in kJ/mol", "methods_and_checks": ["Single points, in Gaussian bases, on PBE0-D3(BJ) structures, with shared vibrational and spin–orbit terms. CCSD(T) is in a triple-zeta basis, with MP2's correction to quadruple zeta. A member may never have been made. The check that follows covers only the members that are marked as within it. On 16 measured enthalpies of reductive elimination (of H2, CH4, SiH4 or a halogen, mostly from groups 13 and 14), ωB97M-V is off by a mean of 11 kJ/mol (3.7%), and passes the marks that were set beforehand."], "members": [{"member": "Nb(NEt2)5", "ωB97M-V": 108.5, "PBE0-D3(BJ)": 111.8, "r²SCAN-D4": 114.2, "ωB97M(2)": 117.6}, {"member": "Ta(NEt2)5", "ωB97M-V": 119.3, "PBE0-D3(BJ)": 121.1, "r²SCAN-D4": 120.7, "ωB97M(2)": 122.7}, {"member": "Mo(NEt2)5", "ωB97M-V": 64.3, "PBE0-D3(BJ)": 76.6, "r²SCAN-D4": 82.5, "ωB97M(2)": 83.4}, {"member": "W(NEt2)5", "ωB97M-V": 79.8, "PBE0-D3(BJ)": 86.0, "r²SCAN-D4": 86.3, "ωB97M(2)": 90.0}], "agreement": {"margin": 4.0, "all methods": {"on_each_member's_sign": {"agree": 4, "disagree": 0}, "on_each_pair's_order": {"agree": 5, "disagree": 0, "too_close_to_tell": 1}}, "PBE0-D3(BJ) against ωB97M-V": {"on_each_member's_sign": {"agree": 4, "disagree": 0}, "on_each_pair's_order": {"agree": 6, "disagree": 0}, "mean_difference": 5.9, "mean_absolute_difference_as_percent_of_the_mean_size": 6.3, "mean_absolute_difference_in_changes_between_members_as_percent_of_their_mean_size": 17.8}, "r²SCAN-D4 against ωB97M-V": {"on_each_member's_sign": {"agree": 4, "disagree": 0}, "on_each_pair's_order": {"agree": 5, "disagree": 0, "too_close_to_tell": 1}, "mean_difference": 7.95, "mean_absolute_difference_as_percent_of_the_mean_size": 8.6, "mean_absolute_difference_in_changes_between_members_as_percent_of_their_mean_size": 26.4}, "ωB97M(2) against ωB97M-V": {"on_each_member's_sign": {"agree": 4, "disagree": 0}, "on_each_pair's_order": {"agree": 6, "disagree": 0}, "mean_difference": 10.5, "mean_absolute_difference_as_percent_of_the_mean_size": 11.2, "mean_absolute_difference_in_changes_between_members_as_percent_of_their_mean_size": 24.9}}}, {"quantity": "the saddle point's enthalpy over the separate reactants at 298 K, in kJ/mol", "methods_and_checks": ["Single points, in Gaussian bases, on PBE0-D3(BJ) structures, with shared vibrational and spin–orbit terms. CCSD(T) is in a triple-zeta basis, with MP2's correction to quadruple zeta. A member may never have been made. The check that follows covers only the members that are marked as within it. A check on 9 measured activation energies (of β-hydride elimination from alkyls of B, Al and Ga, and of the decay of SiH4, Si2H6 and GeH4) missed its marks, as only 5 gave a saddle in PBE0. With ωB97M-V added for such saddles, 9 of the same cases give one, and ωB97M-V is off by a mean of 10 kJ/mol (6.3%), and most on Si2H6, whose saddle lies under its products. Its changes between like molecules are 83% off, and too few are clear for a verdict."], "members": [{"member": "Nb(NEt2)5", "ωB97M-V": 138.9, "PBE0-D3(BJ)": 143.4, "r²SCAN-D4": 135.3, "ωB97M(2)": 140.2}, {"member": "Ta(NEt2)5", "ωB97M-V": 156.3, "PBE0-D3(BJ)": 157.0, "r²SCAN-D4": 153.6, "ωB97M(2)": 155.4}, {"member": "Mo(NEt2)5", "ωB97M-V": 157.1, "PBE0-D3(BJ)": 168.2, "r²SCAN-D4": 153.6, "ωB97M(2)": 164.9}, {"member": "W(NEt2)5", "ωB97M-V": 153.8, "PBE0-D3(BJ)": 159.4, "r²SCAN-D4": 142.3, "ωB97M(2)": 154.6}], "agreement": {"margin": 4.0, "all methods": {"on_each_member's_sign": {"agree": 4, "disagree": 0}, "on_each_pair's_order": {"agree": 3, "disagree": 0, "too_close_to_tell": 3}}, "PBE0-D3(BJ) against ωB97M-V": {"on_each_member's_sign": {"agree": 4, "disagree": 0}, "on_each_pair's_order": {"agree": 3, "disagree": 0, "too_close_to_tell": 3}, "mean_difference": 5.47, "mean_absolute_difference_as_percent_of_the_mean_size": 3.6, "mean_absolute_difference_in_changes_between_members_as_percent_of_their_mean_size": 56.6}, "r²SCAN-D4 against ωB97M-V": {"on_each_member's_sign": {"agree": 4, "disagree": 0}, "on_each_pair's_order": {"agree": 3, "disagree": 0, "too_close_to_tell": 3}, "mean_difference": -5.33, "mean_absolute_difference_as_percent_of_the_mean_size": 3.5, "mean_absolute_difference_in_changes_between_members_as_percent_of_their_mean_size": 46.4}, "ωB97M(2) against ωB97M-V": {"on_each_member's_sign": {"agree": 4, "disagree": 0}, "on_each_pair's_order": {"agree": 3, "disagree": 0, "too_close_to_tell": 3}, "mean_difference": 2.25, "mean_absolute_difference_as_percent_of_the_mean_size": 1.8, "mean_absolute_difference_in_changes_between_members_as_percent_of_their_mean_size": 46.6}}}]}